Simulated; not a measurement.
{"formula": "Ir2ZnSi", "space_group": "Fm-3m", "property": "relaxed structure and formation energy", "method": {"name": "r²SCAN", "program": "our DFT code", "known_error": "On alloys and other crystals with few anions or none in our tests, it missed measured formation enthalpies by 0.05 eV per atom and volumes by 1.5% on average. Its competing phases and elements may have used any of our builds. Put on one zero, their energies agreed within 0.13 meV per atom in nine of ten, but about one magnetic run in fifty ended in another state."}, "notes": ["A learned potential took the relaxation's first steps, and DFT finished it. No distortion of lower symmetry was looked for, except any that an order of spins or orbitals brings, so the crystal may be unstable against one.", "The values with spin–orbit coupling rest on a further run, with no atom moved. All the others leave it out. In our tests on six compounds, our DFT code and VASP differed by 0.01 eV per atom on average in the coupling's effect on the formation energy.", "The hull is built from a list of measured and predicted phases of these elements, in the same method. Most of those were relaxed by a learned potential and then loosely by DFT, which in a few left the potential's cell as it was.", "In our tests the cohesive energies of 22 transition metals missed by 0.4 eV per atom on average, and a compound carries its elements' errors in proportion.", "The states at the Fermi level are averaged over about 0.1 eV.", "The formation energy is relative to fcc Ir, hcp Zn and diamond Si."], "structure": {"cell": {"a": 5.939}, "sites": [["Ir", "8c", 0.25, 0.25, 0.25], ["Zn", "4a", 0, 0, 0], ["Si", "4b", 0.5, 0.5, 0.5]], "relaxed_in": "r²SCAN", "before_relaxation": {"source": "a calculated one from the Alexandria database", "space_group": "Fm-3m", "cell": {"a": 6.003}, "sites": [["Ir", "8c", 0.25, 0.25, 0.25], ["Zn", "4a", 0, 0, 0], ["Si", "4b", 0.5, 0.5, 0.5]]}}, "values": {"formation_energy_eV_per_atom": -0.436, "energy_above_hull_meV_per_atom": 103, "cohesive_energy_eV_per_atom": 5.53, "band_gap_eV": 0.0, "states_at_fermi_level_per_eV_per_atom": 0.31, "unenhanced_sommerfeld_coefficient_mJ_per_K2_per_mol_of_atoms": 0.73, "density_g_per_cm3": 15.15, "volume_Å3_per_atom": 13.1, "magnetic_order": "none", "formation_energy_with_spin_orbit_eV_per_atom": -0.411, "band_gap_with_spin_orbit_eV": 0.0, "states_at_fermi_level_with_spin_orbit_per_eV_per_atom": 0.31, "dimensions_of_bonding": 3, "is_polar": false, "nearest_neighbours_Å": {"Ir–Si": 2.57, "Ir–Zn": 2.57}, "neighbours": {"Ir": "4 Zn at 2.57 Å, 4 Si at 2.57 Å and 6 Ir at 2.97 Å", "Zn": "8 Ir at 2.57 Å and 6 Si at 2.97 Å", "Si": "8 Ir at 2.57 Å and 6 Zn at 2.97 Å"}, "lowest_mixture_of_other_formulas": [{"formula": "Ir3Si2", "space_group": "P-3m1", "share_of_atoms": 0.568, "formation_energy_eV_per_atom": -0.68, "structure_is_by_analogy": true}, {"formula": "Ir4Zn9", "space_group": "I4/mmm", "share_of_atoms": 0.295, "formation_energy_eV_per_atom": -0.305, "structure_is_from": "our own calculations"}, {"formula": "Ir3Zn2Si", "space_group": "Cmmm", "share_of_atoms": 0.136, "formation_energy_eV_per_atom": -0.459, "structure_is_from": "Alexandria"}], "energy_above_that_mixture_meV_per_atom": 103}, "notes_on_the_results": {"notes": ["Another structure of this formula, one from Alexandria in space group P4/mmm, lies 58 meV per atom below the crystal. That structure has a formation energy of −0.494 eV per atom and 13.3 Å³ per atom, and is listed with 4 atoms in its primitive cell. On its own mesh of k-points, that structure's gap is zero in r²SCAN.", "The relaxed crystal is itself among the listed phases, one built by analogy with a form of Rh₂ZnSi.", "No lower state came from starting with parallel spins."]}, "run_times": {"relaxation_and_ground_state": ["The learned potential PET-MAD, first guess at the structure, which DFT may not use (4 atoms): 12 s on 4 vCPUs (Intel Xeon).", "Our DFT code, r²SCAN single point, 4 runs (4 atoms): from 5 s (9×9×9 k-mesh, light settings) to 7 s (9×9×9 k-mesh, spin-polarised, light settings) on 4 vCPUs (Intel Xeon), summing to 23 s.", "Our DFT code, r²SCAN relaxation, 2 runs (4 atoms, 4 steps): 6 s (9×9×9 k-mesh) and 19 s (16×16×16 k-mesh) on 4 vCPUs (Intel Xeon).", "Our DFT code, r²SCAN single point with band energies (4 atoms, 1,024 k-points, bands at 145 k-points): 5 s on 4 vCPUs (Intel Xeon).", "Our DFT code, r²SCAN single point with density of states (4 atoms, 14×14×14 k-mesh): 12 s on 4 vCPUs (Intel Xeon).", "Our DFT code, r²SCAN+SOC single point with density of states (4 atoms, 14×14×14 k-mesh): 6 s on 16 vCPUs (Intel Xeon).", "Together these used 6.7 vCPU-minutes."]}}